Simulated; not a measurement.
{"material": "amorphous Ta₀.₇Hf₀.₃O₂.₃₅ on GaN", "family": "amorphous insulators on GaN and silicon carbide", "design": {"channel": "GaN", "host": "Ta", "guest": "Hf", "share": 0.3, "nitrogen": 0}, "what": "one cell of amorphous Ta₀.₇Hf₀.₃O₂.₃₅", "formula": "Hf9Ta20O68", "method": "Quenched from the melt with the learned potential PET-MAD, which also gave the vibrations, and relaxed with its cell in r²SCAN (our DFT code). The gap with vibrations is from one snapshot, so its difference from the gap at rest is noisy. A gap is at Γ. It passes over one filled level for every 20 anions, and up to as many empty ones that are spread over fewer than ten atoms. The optical permittivity is from r²SCAN in VASP.", "check_against_measurements": {"summary": "Barriers for holes were compared with 18 photoemission values from three groups, mostly of simple oxides on GaN. A change of insulator within one group's values was 0.63 eV off, against 1.03 eV for predicting no change, but among the metal oxides alone it was hardly better than predicting no change. Barriers for electrons failed the same check (1.6 eV off, no better than no change), and oxynitrides, the interface's own dipole and the other properties are unchecked.", "properties": {"barrier for holes": {"bar": "missed, with an error in a change of 0.63 eV, where 0.5 was allowed and predicting no change gives 1.03", "least_change_taken_as_resolved": "0.65 eV"}}, "failed": {"barrier for electrons": "an error in a change of 1.63 eV, against a bar of 0.50 and 1.60 for predicting no change"}}, "known_limit": "Against 12 measured cases on GaN and SiC, ten of this method's conduction edges were within about 0.8 eV, as often high as low. MgO's was about 3 eV too low, and that of an oxide of Al and Ti 1.5 eV too high. So a change in the barrier for electrons between insulators was no better than predicting none.", "caveats": ["By our own rule, a cell is partly crystallised if its cations' strongest Bragg peak is over half a perfect crystal's. Glassy ones have 0.15 to 0.4 of it, and some lie between.", "The hybrid's gaps of these glasses can miss those of real films by about 2 eV either way. Silica's is 9.9 eV against a measured 8.9 (Afanas'ev and Stesmans, 2000), and MgO's barriers on GaN are 2.3 eV for holes and 0.1 for electrons, against a measured 1.2 and 2.8 (Supardan and colleagues, 2019)."], "quench_ps": 13.8, "partly_crystallised": false, "density_g_cm3": 7.451, "optical_permittivity_zz": 3.996, "gap_ev": {"r2scan": 4.079, "hse06": 5.163, "dielectric_dependent_pbe0": 5.933, "dielectric_dependent_pbe0_with_vibrations": 5.635}, "cations": {"Hf": {"anions_around": 6.222, "median_bond_angstrom": 2.084}, "Ta": {"anions_around": 5.6, "median_bond_angstrom": 1.954}}, "largest_force_left_ev_angstrom": 0.037, "structure_from_learned_potential": {"lattice_angstrom": [[11.222, 0.0, 0.0], [0.0, 11.222, 0.0], [0.0, 0.0, 11.222]], "sites_fractional": [["O", 0.3096, 0.9099, 0.9547], ["Ta", 0.8017, 0.299, 0.6727], ["O", 0.6045, 0.428, 0.8952], ["O", 0.6693, 0.1263, 0.1863], ["Ta", 0.4115, 0.5245, 0.5511], ["O", 0.6531, 0.0276, 0.5484], ["O", 0.9063, 0.3333, 0.5464], ["Ta", 0.1998, 0.531, 0.2754], ["O", 0.5777, 0.7019, 0.2504], ["O", 0.5537, 0.7972, 0.9049], ["Ta", 0.7657, 0.7851, 0.8579], ["O", 0.3503, 0.243, 0.2891], ["O", 0.3485, 0.4917, 0.8452], ["O", 0.3492, 0.7098, 0.8367], ["O", 0.7049, 0.6221, 0.8924], ["Hf", 0.6472, 0.0135, 0.7442], ["Ta", 0.4621, 0.9932, 0.5291], ["Ta", 0.7347, 0.0651, 0.0369], ["O", 0.1008, 0.8307, 0.1058], ["Ta", 0.3175, 0.2793, 0.4443], ["O", 0.2995, 0.4007, 0.6089], ["O", 0.503, 0.2849, 0.0865], ["O", 0.1542, 0.2332, 0.4476], ["Hf", 0.9891, 0.2685, 0.4033], ["O", 0.183, 0.1909, 0.7168], ["O", 0.5332, 0.569, 0.4359], ["O", 0.7093, 0.2286, 0.9906], ["O", 0.8337, 0.4061, 0.7931], ["O", 0.0611, 0.9376, 0.7209], ["O", 0.8871, 0.0605, 0.0877], ["O", 0.6849, 0.3854, 0.5807], ["O", 0.4351, 0.8525, 0.1402], ["Hf", 0.322, 0.2263, 0.1098], ["O", 0.4571, 0.2769, 0.7393], ["O", 0.4814, 0.9839, 0.6951], ["O", 0.9382, 0.6597, 0.5174], ["O", 0.0836, 0.5386, 0.1437], ["O", 0.5147, 0.948, 0.3668], ["O", 0.8889, 0.1128, 0.4261], ["O", 0.1154, 0.84, 0.5019], ["Ta", 0.6483, 0.2954, 0.169], ["Hf", 0.5347, 0.2555, 0.8912], ["Hf", 0.5009, 0.6084, 0.8617], ["O", 0.9161, 0.6861, 0.2311], ["O", 0.1327, 0.6676, 0.6976], ["O", 0.256, 0.8931, 0.2995], ["O", 0.7813, 0.5205, 0.3814], ["O", 0.3531, 0.874, 0.521], ["Ta", 0.7707, 0.4636, 0.943], ["Ta", 0.469, 0.9218, 0.9837], ["O", 0.7435, 0.4227, 0.1044], ["O", 0.3228, 0.4688, 0.1672], ["O", 0.1182, 0.6644, 0.3503], ["O", 0.7629, 0.9682, 0.8882], ["O", 0.4757, 0.3624, 0.475], ["O", 0.3795, 0.1329, 0.5145], ["O", 0.6395, 0.9243, 0.0888], ["Ta", 0.7898, 0.986, 0.4524], ["Hf", 0.2491, 0.9407, 0.1307], ["O", 0.3507, 0.2504, 0.9325], ["O", 0.554, 0.0631, 0.9103], ["O", 0.6934, 0.8419, 0.7181], ["Hf", 0.0196, 0.186, 0.0854], ["O", 0.3107, 0.6506, 0.5211], ["O", 0.2714, 0.4446, 0.3966], ["O", 0.5595, 0.4412, 0.2474], ["O", 0.1542, 0.3223, 0.0654], ["Hf", 0.007, 0.7853, 0.6352], ["O", 0.6819, 0.1935, 0.745], ["O", 0.7418, 0.8966, 0.3176], ["O", 0.3271, 0.6564, 0.2816], ["O", 0.0349, 0.4532, 0.3592], ["O", 0.4865, 0.5963, 0.0444], ["O", 0.9093, 0.1607, 0.7045], ["Ta", 0.9344, 0.5903, 0.3719], ["O", 0.1718, 0.1034, 0.1424], ["Ta", 0.4625, 0.5716, 0.2016], ["O", 0.9591, 0.254, 0.2335], ["Ta", 0.6379, 0.4294, 0.4253], ["O", 0.8658, 0.7917, 0.0091], ["O", 0.8983, 0.7414, 0.7767], ["O", 0.1172, 0.6403, 0.9571], ["O", 0.9124, 0.5585, 0.9888], ["Ta", 0.9905, 0.7109, 0.0795], ["Ta", 0.5857, 0.8645, 0.2422], ["Ta", 0.2415, 0.7804, 0.4214], ["Ta", 0.0538, 0.0969, 0.7598], ["O", 0.8735, 0.8915, 0.5494], ["Hf", 0.2924, 0.3238, 0.774], ["O", 0.689, 0.2928, 0.3378], ["O", 0.0539, 0.1082, 0.9203], ["O", 0.1351, 0.4387, 0.8412], ["O", 0.4988, 0.5713, 0.6824], ["Ta", 0.2179, 0.6132, 0.8263], ["O", 0.3922, 0.0644, 0.0982], ["Ta", 0.0608, 0.4472, 0.9929], ["O", 0.9382, 0.334, 0.9878]]}, "structure_after_r2scan": {"lattice_angstrom": [[11.019, 0.005, -0.177], [0.005, 11.133, -0.042], [-0.177, -0.042, 11.471]], "sites_fractional": [["O", 0.3052, 0.9077, 0.9571], ["Ta", 0.7999, 0.296, 0.6718], ["O", 0.6022, 0.4254, 0.8954], ["O", 0.6744, 0.1295, 0.1824], ["Ta", 0.4084, 0.5214, 0.5542], ["O", 0.6572, 0.0317, 0.5507], ["O", 0.9098, 0.3264, 0.5529], ["Ta", 0.2011, 0.5376, 0.275], ["O", 0.5785, 0.7089, 0.2625], ["O", 0.5599, 0.7968, 0.9045], ["Ta", 0.7663, 0.7824, 0.8532], ["O", 0.3464, 0.2438, 0.2822], ["O", 0.3502, 0.4862, 0.8421], ["O", 0.3503, 0.7064, 0.8509], ["O", 0.7077, 0.6167, 0.8848], ["Hf", 0.6484, 0.0166, 0.7455], ["Ta", 0.4707, 0.9969, 0.523], ["Ta", 0.7351, 0.0636, 0.0359], ["O", 0.1048, 0.8251, 0.1079], ["Ta", 0.3142, 0.2766, 0.4346], ["O", 0.2972, 0.3935, 0.6047], ["O", 0.5029, 0.2888, 0.0871], ["O", 0.1471, 0.2345, 0.4353], ["Hf", 0.9795, 0.2755, 0.3989], ["O", 0.1695, 0.1884, 0.7143], ["O", 0.5315, 0.5692, 0.4456], ["O", 0.7117, 0.2296, 0.991], ["O", 0.8354, 0.4015, 0.7925], ["O", 0.0657, 0.9318, 0.7355], ["O", 0.8905, 0.0539, 0.0887], ["O", 0.6834, 0.3825, 0.5788], ["O", 0.4343, 0.8471, 0.1391], ["Hf", 0.3241, 0.2225, 0.1047], ["O", 0.4513, 0.2675, 0.7406], ["O", 0.481, 0.9928, 0.6866], ["O", 0.9439, 0.6676, 0.5136], ["O", 0.0775, 0.541, 0.1475], ["O", 0.5244, 0.9698, 0.3577], ["O", 0.8885, 0.1142, 0.4213], ["O", 0.1316, 0.8437, 0.5177], ["Ta", 0.6523, 0.2996, 0.1701], ["Hf", 0.5311, 0.2524, 0.8919], ["Hf", 0.5062, 0.6034, 0.8638], ["O", 0.9092, 0.6899, 0.2275], ["O", 0.1353, 0.6606, 0.7024], ["O", 0.2526, 0.8986, 0.3033], ["O", 0.7779, 0.5266, 0.3869], ["O", 0.3867, 0.8569, 0.5052], ["Ta", 0.7743, 0.4544, 0.9433], ["Ta", 0.4678, 0.9174, 0.9846], ["O", 0.7424, 0.4277, 0.1036], ["O", 0.3206, 0.4813, 0.1653], ["O", 0.117, 0.672, 0.3486], ["O", 0.764, 0.9675, 0.8892], ["O", 0.474, 0.3582, 0.4713], ["O", 0.3694, 0.1262, 0.5035], ["O", 0.6406, 0.9241, 0.0915], ["Ta", 0.7937, 0.9872, 0.4559], ["Hf", 0.2526, 0.9357, 0.1349], ["O", 0.3447, 0.2502, 0.93], ["O", 0.5524, 0.0598, 0.9104], ["O", 0.6925, 0.8438, 0.716], ["Hf", 0.0175, 0.1862, 0.0871], ["O", 0.3022, 0.6446, 0.5213], ["O", 0.2689, 0.4444, 0.392], ["O", 0.5598, 0.4479, 0.25], ["O", 0.1547, 0.3231, 0.0718], ["Hf", 0.0131, 0.7839, 0.6398], ["O", 0.6776, 0.1982, 0.7523], ["O", 0.7501, 0.8941, 0.3219], ["O", 0.3293, 0.6629, 0.2849], ["O", 0.0272, 0.4584, 0.3592], ["O", 0.4941, 0.598, 0.0455], ["O", 0.893, 0.1409, 0.694], ["Ta", 0.9315, 0.599, 0.37], ["O", 0.1729, 0.0996, 0.1353], ["Ta", 0.4656, 0.5811, 0.1989], ["O", 0.9519, 0.2551, 0.2292], ["Ta", 0.6359, 0.4314, 0.426], ["O", 0.8649, 0.7914, 0.0053], ["O", 0.9007, 0.7403, 0.774], ["O", 0.1196, 0.6331, 0.9631], ["O", 0.9114, 0.5594, 0.9877], ["Ta", 0.9871, 0.7085, 0.0824], ["Ta", 0.5906, 0.8724, 0.2443], ["Ta", 0.2454, 0.7837, 0.4235], ["Ta", 0.0432, 0.0928, 0.762], ["O", 0.8837, 0.8971, 0.5532], ["Hf", 0.2863, 0.3194, 0.7681], ["O", 0.6943, 0.2974, 0.3364], ["O", 0.0381, 0.1229, 0.9171], ["O", 0.1332, 0.4334, 0.8474], ["O", 0.4943, 0.5713, 0.6865], ["Ta", 0.2187, 0.608, 0.8329], ["O", 0.3989, 0.0617, 0.0969], ["Ta", 0.0637, 0.4486, 0.9961], ["O", 0.9327, 0.3387, 0.9903]]}, "run_times": ["r²SCAN and HSE06 on the channel's crystal in our DFT code (4 atoms): 11 s on 16 vCPUs (Intel Xeon).", "melt, quench and vibrations of the glass with PET-MAD, 6 runs (97 atoms): 1,628 to 2,008 s each on 4 vCPUs (AMD EPYC).", "r²SCAN relaxation of the glass in our DFT code, 6 runs (97 atoms): 129 to 604 s each on 16 vCPUs (AMD EPYC, Intel Xeon).", "levels of the glass in our DFT code, once with HSE06 and twice with dielectric-dependent PBE0, 6 runs (97 atoms): 219 to 440 s each on 16 vCPUs (AMD EPYC, Intel Xeon).", "melt and quench of the insulator on the channel with PET-MAD, 10 runs (281 atoms): 1,398 to 4,377 s each on 16 vCPUs (AMD EPYC).", "r²SCAN relaxation of the stack in our DFT code, 10 runs (371 atoms): 423 to 1,033 s each on 16 vCPUs (AMD EPYC, Intel Xeon)."]}